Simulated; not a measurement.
{"formula": "Ca3La3Ge4", "space_group": "Amm2", "property": "optical response and colour of a metal", "method": {"name": "r²SCAN", "program": "dft", "known_error": "In our tests on 21 metals, its reflectance near 633 nm missed the measured one by 4 percentage points in the median, but by 19 to 28 in copper, TiN and AuAl₂, and in an earlier test by 38 in VN."}, "notes": ["The spectrum is that of independent particles, without local fields or spin–orbit coupling. The free electrons' damping isn't calculated, but taken as 0.1 eV. The transitions between bands are smeared by 0.1 eV, and their lifetimes, which would smooth peaks and dips, are left out.", "A reflectance is a flat surface's at normal incidence, and the colour is that of its mirror reflection in daylight. They and ε are means over polarisations. The film is free-standing and has that mean ε, and the sunlight is AM1.5G. The sphere is far smaller than the wavelength, and a value for a range is a mean over photon energy.", "r²SCAN misplaces the f levels of La, so the transitions from or to them are unreliable.", "The lowest plasmon is taken as the first energy at which ε₁ rises through zero with an ε₂ under 2, or under 5 if that zero is sharp. The strongest peak of energy loss can lie far higher. Over 8 eV ε₁ often grazes zero, so the plasmon can be many eV wide, and another zero could have counted. Its energy hasn't been tested against measurement."], "structure": {"cell": {"a": 4.557, "b": 11.047, "c": 11.081}, "sites": [["Ca", "2a", 0, 0, 0], ["Ca", "4e", 0.5, 0.2471, 0.0748], ["La", "2a", 0, 0, 0.6534], ["La", "4d", 0, 0.176, 0.3252], ["Ge", "2b", 0.5, 0, 0.2105], ["Ge", "2b", 0.5, 0, 0.442], ["Ge", "4e", 0.5, 0.1165, 0.8249]], "relaxed_in": "r²SCAN", "starting_structure": "a calculated one from the Alexandria database"}, "values": {"unscreened_plasma_energy_of_free_electrons_eV": 1.58, "least_unscreened_plasma_energy_over_polarisations_eV": 0.97, "polarisation_of_plasmon_and_onset": "along c", "lowest_plasmon_eV": 12.95, "interband_onset_eV": null, "reflectance_percent": {"450 nm": 48, "550 nm": 48, "633 nm": 48, "650 nm": 47}, "permittivity_at_633_nm": {"ε1": 8.2, "ε2": 18}, "interband_ε2": {"0.5 eV": 14, "0.75 eV": 8.5, "1 eV": 11, "1.25 eV": 15, "1.5 eV": 19, "2 eV": 18, "3 eV": 12, "5 eV": 8.1}, "colour_CIELAB": {"L*": 75, "a*": 0, "b*": 0, "C*": 0}, "sunlight_absorbed_by_an_opaque_piece_percent": 54, "daylight_through_a_10_nm_film_percent": 26, "width_of_hyperbolic_range_eV": 0.0, "absorption_of_a_small_sphere_in_water_um2_per_um3": {"400 to 700 nm": 15, "700 to 1350 nm": 3.8}, "mean_interband_ε2_from_800_to_2500_nm": 13}, "ground_state": {"method": "r²SCAN", "program": "dft", "energy_above_hull_meV_per_atom": 34, "magnetic_order": "none"}, "notes_on_the_results": {"notes": ["The free electrons' plasma energy is 1.58 eV (1.0 along a, 1.7 along b and 2.0 along c). The plasmon is given for light polarised along c, where the crystal conducts best. That polarisation's ε₁ first rises through zero at 0.50 eV, but with an ε₂ of 10 that is too damped to count as a plasmon. The lowest zero that is sharp, or has little loss, is the plasmon at 12.95 eV.", "Up to 8 eV, the mean ε₂ of the transitions between bands has a local peak of 19 at 1.5 eV. For light polarised along c, the ε₂ of the transitions between bands is already over 1 at 0.3 eV, the lowest energy that is looked at, so no onset is given. A clear window, in which it stays under 1 just above the plasmon, is looked for only where the plasmon lies under 5 eV.", "At 633 nm, depending on the polarisation, it reflects 47% along a, 50% along b and 46% along c, a contrast of 4 points.", "The absorption of a small sphere of it in water has no strong, clear peak between 0.5 and 5 eV, but rises to 61 μm² per μm³ by 5 eV. The sphere's plasmon needs ε₁ near −3.5 and a small ε₂.", "From 3.89 eV to 4.98 eV, ε₁ is negative for one polarisation and positive for another, and that is the widest of several such stretches. But to count as hyperbolic it has to be larger in size than ε₂ in both, and no such range is 0.05 eV wide. Within that stretch it comes nearest at 4.80 eV, where ε is −2.3 + 9.2i along a, 0.40 + 7.2i along b and 1.5 + 7.6i along c."]}, "run_times": {"this_property": ["r²SCAN single point with independent-particle optics (10 atoms, 216 k-points, 188 bands, k·p interpolation between the k-points): 3.1 min on 4 vCPUs (AMD EPYC)."]}}